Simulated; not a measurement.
{"formula": "Ta4Mo3Cr", "space_group": "P4/mmm", "property": "relaxed structure and formation energy", "method": {"name": "r²SCAN", "program": "our DFT code", "known_error": "On magnetic metals in our tests, it missed measured formation enthalpies by 0.08 eV per atom and volumes by 2% on average. Its competing phases and elements may have used any of our builds. Put on one zero, their energies agreed within 0.13 meV per atom in nine of ten, but about one magnetic run in fifty ended in another state."}, "notes": ["A learned potential took the relaxation's first steps, and DFT finished it. No distortion of lower symmetry was looked for, except any that an order of spins or orbitals brings, so the crystal may be unstable against one.", "The values with spin–orbit coupling rest on a further run, with no atom moved and the spins started along c. All the others leave it out. In our tests on six compounds, our DFT code and VASP differed by 0.01 eV per atom on average in the coupling's effect on the formation energy.", "The hull is built from a list of measured and predicted phases of these elements, in the same method. Most of those were relaxed by a learned potential and then loosely by DFT, which in a few left the potential's cell as it was.", "In our tests the cohesive energies of 22 transition metals missed by 0.4 eV per atom on average, and a compound carries its elements' errors in proportion.", "The states at the Fermi level are averaged over about 0.1 eV.", "A label such as Ta1 counts that element's sites, in the structure's order.", "The formation energy is relative to bcc Ta, bcc Mo and antiferromagnetic bcc Cr.", "Our list of phases has no other structure of this formula, so none was compared.", "r²SCAN puts the magnetic metals Cr, Fe and Co too low in energy beside many of their compounds, so one that has been made can seem unstable, most of all where that element is among its competing phases. In our tests, the formation energies of CoSb, Co₂P, Zr₂Co, HfCo₂, FeGe, FeSi and Cr₃Si lay about 0.1 to 0.2 eV per atom above measured ones, but those of Pt's alloys with Cr or Fe (CrPt₃, FePt, FePt₃ and Fe₃Pt) lay about as far below.", "r²SCAN can give a metal moments that are too large, or that the real one lacks, and can choose the wrong order."], "caution": "Some of these results are doubtful; see the notes after them.", "structure": {"cell": {"a": 3.191, "c": 12.742}, "sites": [["Ta", "2g", 0, 0, 0.127], ["Ta", "2g", 0, 0, 0.3799], ["Mo", "1c", 0.5, 0.5, 0], ["Mo", "2h", 0.5, 0.5, 0.2542], ["Cr", "1d", 0.5, 0.5, 0.5]], "relaxed_in": "r²SCAN", "before_relaxation": {"source": "a calculated one from the Alexandria database", "space_group": "P4/mmm", "cell": {"a": 3.205, "c": 12.783}, "sites": [["Ta", "2g", 0, 0, 0.1272], ["Ta", "2g", 0, 0, 0.3808], ["Mo", "1c", 0.5, 0.5, 0], ["Mo", "2h", 0.5, 0.5, 0.2543], ["Cr", "1d", 0.5, 0.5, 0.5]]}}, "values": {"formation_energy_eV_per_atom": -0.111, "energy_above_hull_meV_per_atom": 49, "cohesive_energy_eV_per_atom": 6.64, "band_gap_eV": 0.0, "states_at_fermi_level_per_eV_per_atom": 0.72, "unenhanced_sommerfeld_coefficient_mJ_per_K2_per_mol_of_atoms": 1.69, "density_g_per_cm3": 13.61, "volume_Å3_per_atom": 16.22, "magnetic_order": "ferromagnetic", "kind_of_order_is_decided_in_this_method": false, "net_moment_μB_per_formula_unit": 0.71, "formation_energy_with_spin_orbit_eV_per_atom": -0.122, "band_gap_with_spin_orbit_eV": 0.0, "states_at_fermi_level_with_spin_orbit_per_eV_per_atom": 0.69, "dimensions_of_bonding": 3, "is_polar": false, "nearest_neighbours_Å": {"Ta–Cr": 2.73, "Ta–Mo": 2.77}, "neighbours": {"Ta1": "8 Mo at 2.78 Å and 6 Ta (4 at 3.19, 1 at 3.22 and 1 at 3.24 Å)", "Ta2": "4 Cr at 2.73 Å, 4 Mo at 2.77 Å and 6 Ta (1 at 3.06, 4 at 3.19 and 1 at 3.22 Å)", "Mo1": "8 Ta at 2.78 Å and 6 Mo (4 at 3.19 and 2 at 3.24 Å)", "Mo2": "8 Ta (4 at 2.77 and 4 at 2.78 Å), 1 Cr at 3.13 Å and 5 Mo (4 at 3.19 and 1 at 3.24 Å)", "Cr": "8 Ta at 2.73 Å, 2 Mo at 3.13 Å and 4 Cr at 3.19 Å"}, "lowest_mixture_of_other_formulas": [{"formula": "Ta3Mo2", "space_group": "R-3m", "share_of_atoms": 0.625, "formation_energy_eV_per_atom": -0.177, "structure_is_from": "Alexandria"}, {"formula": "TaMo", "space_group": "Pm-3m", "share_of_atoms": 0.25, "formation_energy_eV_per_atom": -0.199, "structure_is_from": "OQMD"}, {"formula": "Cr", "share_of_atoms": 0.125}], "energy_above_that_mixture_meV_per_atom": 49}, "notes_on_the_results": {"notes": ["The magnetic order is undecided, since the lowest states are too close to rank with confidence."]}, "run_times": {"relaxation_and_ground_state": ["The learned potential PET-OMat, first guess at the structure, which DFT may not use (8 atoms): 8 s on 4 vCPUs (Intel Xeon).", "Our DFT code, r²SCAN single point, 10 runs: from 9 s (8 atoms, 64 k-points, spin-polarised) to 35 s (16 atoms, 128 k-points, spin-polarised, light settings) on 4 vCPUs (AMD EPYC), summing to 3.8 min.", "Our DFT code, r²SCAN single point, 8 runs (spin-polarised): from 13 s (16 atoms, 128 k-points, light settings) to 90 s (32 atoms, 256 k-points) on 16 vCPUs (AMD EPYC), summing to 4.7 min.", "Our DFT code, r²SCAN relaxation, 3 runs (spin-polarised): from 13 s (8 atoms, 256 k-points, 5 steps) to 81 s (32 atoms, 64 k-points, 6 steps) on 16 vCPUs (AMD EPYC), summing to 1.8 min.", "Our DFT code, r²SCAN relaxation (8 atoms, 256 k-points, 5 steps): 19 s on 4 vCPUs (AMD EPYC).", "Our DFT code, r²SCAN single point, 2 runs (16 atoms, 128 k-points, spin-polarised, light settings): 64 to 85 s each on 4 vCPUs (AMD EPYC).", "Our DFT code, r²SCAN single point with band energies (8 atoms, 1,024 k-points, bands at 198 k-points, spin-polarised): 26 s on 16 vCPUs (AMD EPYC).", "Our DFT code, r²SCAN single point with density of states (8 atoms, 243 k-points, 1,944-point k-mesh for the density of states, spin-polarised): 13 s on 16 vCPUs (AMD EPYC).", "Our DFT code, r²SCAN+SOC single point with density of states (8 atoms, 243 k-points, 1,944-point k-mesh for the density of states): 36 s on 16 vCPUs (AMD EPYC).", "Together these used 2.5 vCPU-hours."]}}